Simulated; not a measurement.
{"formula": "Cs2MgMnCl6", "space_group": "Fm-3m", "property": "effective masses", "method": {"name": "r²SCAN+U+rVV10 without spin–orbit coupling or phonons, as the bare bands' conductivity masses, averaged over each edge's carriers at 300 K", "program": "The DFT code and BoltzTraP2 26.3.1", "known_error": "We have no test on magnets, whose masses depend strongly on the functional and the U."}, "notes": ["The distance to the next band is the least at one k-point, among the states within 0.1 eV of the edge.", "The masses are averaged over magnetic domains.", "The moments are held in their order, which a real crystal may have lost at 300 K. Another order, even of nearly the same energy, can halve or double a heavy mass.", "These masses can depend strongly on the U, and with the same U two codes differed by a quarter in one of our tests. Real carriers in such a crystal may hop as small polarons, which are left out.", "The remaining notes are on the crystal's structure and ground state.", "In our tests on five chlorides and bromides, the gap in r²SCAN with a U was up to 1.5 eV too narrow.", "r²SCAN+U+rVV10 can choose the wrong magnetic order, or give one to a crystal that really has none."], "structure": {"cell": {"a": 10.13}, "sites": [["Cs", "8c", 0.25, 0.25, 0.25], ["Mg", "4a", 0, 0, 0], ["Mn", "4b", 0.5, 0.5, 0.5], ["Cl", "24e", 0.2485, 0, 0]], "relaxed_in": "r²SCAN+U+rVV10 (U = 1.7 eV on Mn)", "starting_structure": "a calculated one from the Alexandria database"}, "values": {"electron_mass_mₑ": 0.41, "electron_density_of_states_mass_mₑ": 0.4, "effective_density_of_conduction_states_at_300_K_per_cm3": 6.3e+18, "distance_to_the_next_conduction_band_of_its_spin_eV": 0.18, "hole_mass_mₑ": 2.1, "hole_density_of_states_mass_mₑ": 3.1, "effective_density_of_valence_states_at_300_K_per_cm3": 1.4e+20, "distance_to_the_next_valence_band_of_its_spin_eV": 0.16}, "ground_state": {"method": "r²SCAN+U+rVV10", "program": "dft", "energy_above_hull_meV_per_atom": 11, "magnetic_order": "antiferromagnetic"}, "notes_on_the_results": {"notes": ["The magnetic cell is twice as large as the crystal's primitive cell. That folds the bands, so the next band can be the same one, brought from another wavevector."]}, "run_times": {"this_property": ["r²SCAN+U+rVV10 single point with band energies, 7 runs (20 atoms, 108 k-points, spin-polarised): from 17 s (bands at 1 k-point) to 96 s (bands at 320 k-points) on 16 vCPUs, summing to 5.7 min.", "BoltzTraP2, band interpolation and Boltzmann transport (20 atoms, 20 bands, 308 irreducible k-points): 8 s on 4 vCPUs (Intel Xeon).", "Together these used 92 vCPU-minutes."]}}